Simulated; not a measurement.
{"formula": "Gd3ReO8", "space_group": "P2_1/c", "property": "Bader charges", "method": {"name": "r²SCAN, with Bader's analysis of the density", "program": "our DFT code", "known_error": "In our tests on over 100 crystals, our DFT code's and VASP's mean charges of an element differed by 0.01 e in the median, and by about 0.3 e at most, in perchlorates, where our DFT code's match a calculation with all the electrons."}, "notes": ["Sites are numbered by element in the order of the structure's list, and are given only where an element's atoms differ by 0.05 e or more.", "A Bader charge is not an oxidation state: in a salt it's usually smaller, and in an alloy it also counts how the atoms share the space.", "Our own script averages the atoms' charges, and gives any maximum of the density on a bond between two like atoms of a non-metal or metalloid to those atoms.", "The values leave out spin–orbit coupling.", "The remaining notes are on the crystal's structure and ground state.", "The gap in r²SCAN is typically 20 to 30% too narrow, by our tests.", "r²SCAN can choose the wrong magnetic order, or give one to a crystal that really has none."], "caution": "The crystal's structure or ground state is in some doubt; see the notes after the results.", "values": {"mean_charges_e": {"Gd": 2.19, "Re": 3.11, "O": -1.21}, "charges_of_unlike_sites_e": {"O1": -1.17, "O2": -1.34, "O3": -1.25, "O4": -1.35, "O5": -1.2, "O6": -1.14, "O7": -1.19, "O8": -1.04}, "mean_basin_volumes_Å3": {"Gd": 14.0, "Re": 8.5, "O": 12.5}}, "structure": {"cell": {"a": 7.292, "b": 6.059, "c": 14.582, "beta": 111.15}, "sites": [["Gd", "4e", 0.0962, 0.2412, 0.2012], ["Gd", "4e", 0.1611, 0.2016, 0.4455], ["Gd", "4e", 0.3939, 0.6892, 0.3334], ["Re", "4e", 0.3211, 0.7452, 0.0903], ["O", "4e", 0.0892, 0.6966, 0.9815], ["O", "4e", 0.1468, 0.0279, 0.8413], ["O", "4e", 0.1688, 0.6505, 0.1693], ["O", "4e", 0.1867, 0.528, 0.827], ["O", "4e", 0.2497, 0.0417, 0.0957], ["O", "4e", 0.3771, 0.051, 0.5895], ["O", "4e", 0.4699, 0.2047, 0.7885], ["O", "4e", 0.4748, 0.699, 0.5205]], "relaxed_in": "r²SCAN", "starting_structure": "a measured one from the Crystallography Open Database"}, "ground_state": {"method": "r²SCAN", "program": "our DFT code", "energy_above_hull_meV_per_atom": 0, "magnetic_order": "antiferromagnetic", "kind_of_order_is_decided_in_this_method": false}, "notes_on_the_results": {"notes": ["The remaining notes are on the crystal's structure and ground state.", "Learned potentials relaxed some other structures of this formula and put them higher, and DFT didn't calculate them, so one may still be lower.", "The magnetic order is undecided, since the lowest states are too close to rank with confidence."]}, "run_times": {"this_property": ["Our DFT code, r²SCAN single point with Bader charges (48 atoms, 60 k-points, spin-polarised): 3.4 min on 16 vCPUs (AMD EPYC)."]}}